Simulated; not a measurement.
{"formula": "KSi", "space_group": "P-43n", "property": "lattice thermal conductivity", "of": {"temperature_K": 600}, "method": {"name": "the phonons' Boltzmann equation with three-phonon, four-phonon and isotope scattering, and wave-like tunnelling between branches, on forces from r²SCAN", "program": "The DFT code, phono3py 4.13 and FourPhonon 1.3, with our own scripts for the force constants", "known_error": "In our tests near 300 K, some in PBEsol, crystals that were too anharmonic for this method or had imaginary modes came out at 0.3 to 4 times the measured value."}, "notes": ["An element's sites are numbered in the order in which the structure lists them.", "Wavevectors q are in the reciprocal axes of the conventional cell.", "The remaining notes are on the crystal's structure and ground state.", "The gap in r²SCAN is typically 20 to 30% too narrow, by our tests."], "caution": "Some of these results are doubtful; see the notes after them.", "values": {"conductivity_W_per_m_K": null}, "structure": {"cell": {"a": 12.621}, "sites": [["K", "8e", 0.1663, 0.1663, 0.1663], ["K", "24i", 0.0658, 0.1407, 0.6634], ["Si", "8e", 0.4324, 0.4324, 0.4324], ["Si", "24i", 0.0623, 0.4269, 0.6831]], "relaxed_in": "r²SCAN", "starting_structure": "a measured one from the Crystallography Open Database"}, "ground_state": {"method": "r²SCAN", "program": "dft", "energy_above_hull_meV_per_atom": 0, "magnetic_order": "none"}, "notes_on_the_results": {"notes": ["The conductivity isn't settled, since in displacements as large as thermal motion's at 600 K the cubic forces are 31.9% of the harmonic ones, and we trust force constants of the lattice at rest only up to 30%. The fitted force constants give no imaginary phonon.", "Its phonons' widths are on average 9.6% of their frequencies, where we trust this perturbation theory only up to 8%. Without four-phonon scattering, whose calculated rates are unsure once they are so high, the mean width would be 5.2%. The solution itself came to 0.47 W/(m K), as a mean over directions. That and the figures below may be far off, and count as no values. In our tests, crystals that were too anharmonic mostly came out at 0.4 to 0.9 times their measured conductivities, but CuI at 4 times. The force constants were fitted to the forces in 22 randomly displaced supercells, with Born charges found by perturbation theory with r²SCAN.", "The heat capacity is 1.29 MJ/(m³ K). In displacements as large as classical thermal motion's, the cubic forces are 32% of the harmonic ones. The strongest bonds set that figure, which says little of a loosely held atom. Over all the modes, most of which carry little heat, the phonons' widths are on average 9.6% of their frequencies, and would be 5.2% without four-phonon scattering. Four-phonon collisions make 11% of the scattering of those that carry the heat.", "Half of the heat is carried by phonons below 27 cm⁻¹, and nine tenths below 55, in a spectrum that reaches 493 and whose widest gap runs from 377 to 493. Half is carried by free paths of over 10.0 nm, in modes that hold 0.30% of the heat capacity. Half is carried by phonons that are faster than 2.1 km/s, and half by those that live longer than 4.1 ps. These medians follow whichever modes still carry the heat, so more scattering can raise them.", "By frequency, 28% of the heat is carried below 20 cm⁻¹, and from there, in steps of 10 cm⁻¹, the shares are 36, 16, 9, 3, 2 and 1%, with 4% above 80. By branch, counted from the lowest at each wavevector, the first 6 carry 27, 26, 25, 2, 3 and 3%, and the other 186 together 14%.", "These are the 8 modes with the largest shares of the heat on this mesh of 125 wavevectors, each with its number of equivalent wavevectors, its frequency, speed and lifetime, and their joint share: branch 3 at q = (1/5, 0, 0), ×6, 23 cm⁻¹, 4.2 km/s, 6.1 ps, 9.9%; branch 3 at q = (1/5, 1/5, 0), ×12, 30 cm⁻¹, 3.8 km/s, 4.3 ps, 9.6%; branch 2 at q = (1/5, 0, 0), ×6, 11 cm⁻¹, 2.1 km/s, 18 ps, 7.6%; branch 1 at q = (1/5, 0, 0), ×6, 11 cm⁻¹, 2.1 km/s, 18 ps, 7.6%; branch 1 at q = (1/5, 1/5, 0), ×12, 16 cm⁻¹, 2.1 km/s, 9.4 ps, 6.9%; branch 2 at q = (1/5, 1/5, 0), ×12, 19 cm⁻¹, 2.5 km/s, 5.6 ps, 5.5%; branch 2 at q = (2/5, 1/5, 0), ×24, 28 cm⁻¹, 2.3 km/s, 3.0 ps, 3.8%; branch 1 at q = (2/5, 1/5, 0), ×24, 25 cm⁻¹, 2.0 km/s, 4.0 ps, 3.8%. The modes nearest Γ also stand for the longer waves that the mesh misses, so their shares, and those of the lowest frequencies, depend on the mesh.", "It would be 5% higher without four-phonon scattering, the same with one isotope of each element, and the same by relaxation times. Tunnelling between modes gives 58% of it, or 0.27 W/(m K), which is left out of the shares of the heat above. Our own correction for the longest sound waves, which phono3py's mesh samples poorly, gives 9% of the conductivity. In grains of 100 nm, whose walls scatter every phonon, it is 0.44 W/(m K), or 94% as much. That includes 0.27 W/(m K) of tunnelling, which was calculated again with the walls' scattering added to the modes' widths. Of the heat in those grains, tunnelling aside, half is carried below 29 cm⁻¹ and nine tenths below 59, and the lowest three branches carry 75%. Tunnelling isn't calculated again for the mean values without four-phonon scattering and with one isotope of each element, but is held at 0.27 W/(m K).", "By the fitted force constants, the lowest optical mode at Γ is 39 cm⁻¹, with 58% of its kinetic energy on K (37% on K2 and 21% on K1) and 42% on Si (24% on Si2 and 19% on Si1); and the lowest mode of the waves that double the cell, at X, is 26 cm⁻¹, moving the atoms mostly across the wavevector, with 59% of its kinetic energy on K (41% on K2 and 18% on K1) and 41% on Si (30% on Si2 and 11% on Si1). Under 40 cm⁻¹ the fit can be off by tens of cm⁻¹, and can hide a weak instability. A mode can be low because its atoms are heavy, so these shares needn't show which atom is held most loosely.", "At 600 K its phonons are strongly damped. Heat then also shifts their frequencies, which is left out, and can change the value by a third or more.", "A separate calculation of its harmonic spectrum, by frozen waves, found no imaginary mode at its own wavevectors."]}, "run_times": {"this_property": ["Drawing of randomly displaced supercells: 4 s on 4 vCPUs (AMD EPYC).", "r²SCAN single point, 26 runs: from 14 s (192 atoms, 1 k-point) to 3.8 min (320 atoms, 2 k-points) on 16 vCPUs, summing to 34 min.", "r²SCAN DFPT permittivity and Born charges with their ground state (64 atoms, 3×3×3 k-mesh, further k-points of its own for the field's response): 83 s on 16 vCPUs (Intel Xeon).", "phono3py and FourPhonon, phonon Boltzmann transport with three-phonon scattering and randomly sampled four-phonon processes, after a fit of force constants to given forces (64 atoms, 125 three-phonon q-points): 6.8 min on 16 vCPUs (Intel Xeon).", "Together these used 11 vCPU-hours."]}}